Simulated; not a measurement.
{"formula": "Cs2CaCoCl6", "space_group": "Fm-3m", "property": "band gap", "method": {"name": "HSE06, without phonons or spin–orbit coupling", "program": "dft", "known_error": "In our tests on 44 magnetic insulators of 3d metals, HSE06 missed the measured gap, mostly an edge of absorption, by 0.7 eV on average, and was usually too wide."}, "notes": ["Whether the gap is direct is judged in the zone of the magnetic cell, which is twice as large as the crystal's primitive cell and folds its bands.", "Excitations within a partly filled d shell can absorb light far below this gap.", "The remaining notes are on the crystal's structure and ground state.", "r²SCAN+U+rVV10 can choose the wrong magnetic order, or give one to a crystal that really has none."], "structure": {"cell": {"a": 10.315}, "sites": [["Cs", "8c", 0.25, 0.25, 0.25], ["Ca", "4a", 0, 0, 0], ["Co", "4b", 0.5, 0.5, 0.5], ["Cl", "24e", 0.2614, 0, 0]], "relaxed_in": "r²SCAN+U+rVV10 (U = 2.3 eV on Co)", "starting_structure": "a calculated one from the Alexandria database"}, "values": {"band_gap_eV": 4.49, "gap_type": "indirect", "least_direct_gap_eV": 4.58, "sizes_of_the_largest_moments_within_atomic_spheres_μB": {"Co": 2.71}}, "ground_state": {"method": "r²SCAN+U+rVV10", "program": "dft", "energy_above_hull_meV_per_atom": 9, "band_gap_eV": 3.49, "magnetic_order": "antiferromagnetic"}, "notes_on_the_results": {"notes": ["The remaining notes are on the crystal's structure and ground state.", "The spins lie 7.3 Å or more apart and hardly couple, so they would be paramagnetic at all but the lowest temperatures."]}, "run_times": {"this_property": ["HSE06 single point with band energies (20 atoms, 15 k-points, bands at 5 k-points, spin-polarised): 31 s on 16 vCPUs (AMD EPYC)."]}}